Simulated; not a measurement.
{"formula": "KClO4", "space_group": "Pnma", "property": "the electronic and static permittivities, Born charges and optical vibrations at Γ", "method": {"name": "the dielectric response, starting from the crystal as relaxed in r²SCAN+D4", "program": "our DFT code", "run_in": "r²SCAN+D4", "as_run": ["Our DFT code calculated the response to a field by perturbation theory in r²SCAN, and the vibrations at Γ from displacements in r²SCAN+D4, for the relaxed crystal."], "by_quantity": ["birefringence: r²SCAN, of the electrons alone, at long wavelengths; in size", "electronic permittivity: r²SCAN", "refractive index: r²SCAN, of the electrons alone, at long wavelengths"], "in_general": "Perturbation theory gives the electronic permittivity and, except in most magnets, the Born charges. Where it can't take the ground state's functional, another stands in. Harmonic vibrations give the ions' part. Against measurements, r²SCAN's electronic permittivity was typically 5% off (HSE06's 2%), at worst 31% high or 66% low, and the top frequency 3%. Across 120 crystals, r²SCAN's static permittivity was typically 4% off below 20, and 21% above. Our DFT code gives the electrons' response and force constants. A repeat uses VASP. Our own scripts take slopes where runs give only forces or Berry phases, impose symmetry and sum rules, find the modes, and apply Gonze and Lee's formulas."}, "notes": ["Our DFT code calculated the response to a field by perturbation theory in r²SCAN, and the vibrations at Γ from displacements in r²SCAN+D4, for the relaxed crystal."], "structure": {"cell": {"a": 8.725, "b": 5.592, "c": 7.184}, "sites": [["K", "4c", 0.1802, 0.25, 0.1601], ["Cl", "4c", 0.0707, 0.25, 0.6879], ["O", "4c", 0.1972, 0.25, 0.5575], ["O", "4c", 0.4265, 0.25, 0.9096], ["O", "8d", 0.0811, 0.0391, 0.8055]], "relaxed_in": "r²SCAN+D4", "starting_structure": "a measured one from the Crystallography Open Database"}, "values": {"electronic_permittivity": "2.22 (in r²SCAN)", "static_permittivity": 5.6, "refractive_index": "1.491 (in r²SCAN)", "birefringence": "0.004 (in r²SCAN)", "lowest_optical_vibration_at_Γ_in_cm⁻¹": 53, "highest_vibration_at_Γ_without_the_longitudinal_shift_in_cm⁻¹": 1196, "highest_vibration_at_Γ_with_the_longitudinal_shift_in_cm⁻¹": 1207}, "notes_on_the_results": {"notes": ["Electronic permittivity ε∞, with the ions held: 2.22 along a, 2.23 along b and 2.22 along c, with a mean of 2.22. Well below the gap and above the vibrations, the mean gives a refractive index of 1.491, and the birefringence is 0.004.", "Born charges in e, as means over directions: K +1.25, Cl +3.27, O1 −1.11 (principal values −1.80, −0.78 and −0.75), O2 −1.10 (principal values −1.89, −0.72 and −0.68), O3 −1.15 (principal values −1.91, −0.80 and −0.76).", "Static permittivity, with the ions free and the cell held: 5.00 along a, 6.57 along b and 5.10 along c, with a mean of 5.55. Of the 3.33 that the ions add to the mean, 0.94 comes from the vibration at 67 cm⁻¹ (kinetic energy 70% O and 27% K), 0.38 from that at 63 cm⁻¹ (83% O and 12% K) and 0.37 from that at 158 cm⁻¹ (59% K and 33% O). The polar vibrations' mean frequency, weighted by what each adds and taken over inverse squares, is 89 cm⁻¹.", "Optical vibrations at Γ, without the longitudinal shift, run from 53 to 1196 cm⁻¹, and number 69. The lowest one's kinetic energy is 67% O, 19% Cl and 14% K, and the highest one's 56% O and 44% Cl. With the field that a long polar wave brings, the highest frequency in any direction is 1207 cm⁻¹."]}, "run_times": {"this_calculation": ["Our DFT code, r²SCAN+D4 finite-difference Γ-point phonons with their ground state (24 atoms, 24 k-points): 46 s on 16 vCPUs (AMD EPYC).", "Our DFT code, r²SCAN DFPT permittivity and Born charges with their ground state (24 atoms, 24 k-points, further k-points of its own for the field's response): 9 s on 16 vCPUs (AMD EPYC).", "Together these used 15 vCPU-minutes."]}}